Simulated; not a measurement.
{"series": "Quadrupole couplings: pairs of H in oxygen vacancies in amorphous In–Ga–Zn oxide (In:Ga:Zn = 5:1:6)", "what_changes": "the site", "about": "These values are gathered from the members' own records, and the series may have further members that aren't given here. A pair of members is compared in the methods that have both. The methods disagree on it if two put it in opposite orders, each by more than any stated margin, and it's otherwise too close to tell if one is within that margin. Signs are counted likewise. A percentage is null where the mean size is within the margin. Agreement between methods doesn't show that they're right.", "quantities": [{"quantity": "the size of ²H's C_Q at an H on metal at charge +2, in MHz", "methods_and_checks": ["Plane-wave PAW DFT in VASP 6.6.1, with the potentials In_d, Ga_d_GW, Zn, O and H, at 450 eV, in a periodic amorphous cell of about 72 metal atoms, made self-consistent at the one k-point (¼, ¼, ¼). Each run begins with a rough one in PBEsol, which in a charged cell gives a BRMIX warning, as it starts from neutral atoms. Every run is a single point at a structure that r²SCAN relaxed in our DFT code, in a cell that a learned potential had quenched. A defect's structure is a minimum from a search about one site. It needn't be the lowest there, nor its charge the stable one. The cell has one defect for about 100 O, and a uniform background cancels any charge. Its O are matched to the perfect film's by the least movement, which also names any vacant site, and a distance from the defect is from the nearest of that site and its H. r²SCAN and LAK are meta-GGAs, and HSE06 is a screened hybrid. A quadrupole coupling, as NMR sees it, is C_Q = eQV_zz/h, where V_zz is the largest principal value in size of the electric field gradient at the nucleus, with the atoms at rest and no spin. η is that tensor's asymmetry, from 0 to 1, and near 1 the sign of C_Q means little. Q is 2.85783 for ²H, −25.58 for ¹⁷O, 772 for ¹¹⁵In, 107 for ⁷¹Ga and 122 for ⁶⁷Zn, in mb (Pyykkö, Mol. Phys. 116, 1328, 2018), the last good to 8%. The cores are frozen, so their polarisation is left out. The atoms described are any H, any hydroxyl's O, the nearest metal to any H on metal and, where electrons are trapped, the nearby metal or pair of metals whose spheres gain most s electrons in r²SCAN. Beside an H, those must also match the metals that hold the electrons in our DFT code. If that leaves no O or no metal, the most changed one is added, which is that within 4 Å whose 1s level the defect moves most, up or down. In, Ga and Zn count as bonded to O within 2.65, 2.35 and 2.5 Å, and to H within 2.45, 2.2 and 2.25, and H to O within 1.3. Against PySCF's r²SCAN with all electrons in 11 small molecules, the gradients at In, Ga and Zn were on average 10 to 12% too small with the usual potentials, and 2 to 4% with semicore ones, which free the next s and p shells. With either they were about 4% too small at O, and 3% too large at H. In four cells of amorphous InGaZnO₄, semicore potentials raised In's by 10%, Ga's by 9% and Zn's by 4%. No value here is corrected for that. In five defects' cells with the usual potentials, a cutoff of 600 eV or four k-points moved an element's in r²SCAN by under 1% on average. No larger cell was tried, and no second code has repeated a film. Against seven measured couplings of Zn, Ga and O in crystalline oxides and hydroxides, r²SCAN's median miss was 20%, which misses our bar of 15%, LAK's 20% and HSE06's 18%. r²SCAN's were 20 to 26% too small at three Ga, 43% at the one Zn, and up to 17% too large at three O. With semicore potentials, which we tried afterwards, its median miss was 18%. We found none at In or H, or in a film."], "members": [{"note": "Its form leaves a lasting rearrangement of the film.", "LAK": 0.057, "HSE06": 0.056}, {"r²SCAN": 0.052, "HSE06": 0.054}, {"r²SCAN": 0.085, "LAK": 0.088, "HSE06": 0.088}, {"r²SCAN": 0.07, "LAK": 0.073, "HSE06": 0.072}, {"r²SCAN": 0.04, "LAK": 0.041, "HSE06": 0.042}, {"r²SCAN": 0.067, "LAK": 0.069, "HSE06": 0.07}, {"r²SCAN": 0.06, "LAK": 0.063, "HSE06": 0.063}]}, {"quantity": "the size of ²H's C_Q at an H on metal at charge 0, in MHz", "methods_and_checks": ["Plane-wave PAW DFT in VASP 6.6.1, with the potentials In_d, Ga_d_GW, Zn, O and H, at 450 eV, in a periodic amorphous cell of about 72 metal atoms, made self-consistent at the one k-point (¼, ¼, ¼). Each run begins with a rough one in PBEsol, which in a charged cell gives a BRMIX warning, as it starts from neutral atoms. Every run is a single point at a structure that r²SCAN relaxed in our DFT code, in a cell that a learned potential had quenched. A defect's structure is a minimum from a search about one site. It needn't be the lowest there, nor its charge the stable one. The cell has one defect for about 100 O, and a uniform background cancels any charge. Its O are matched to the perfect film's by the least movement, which also names any vacant site, and a distance from the defect is from the nearest of that site and its H. r²SCAN and LAK are meta-GGAs, and HSE06 is a screened hybrid. A quadrupole coupling, as NMR sees it, is C_Q = eQV_zz/h, where V_zz is the largest principal value in size of the electric field gradient at the nucleus, with the atoms at rest and no spin. η is that tensor's asymmetry, from 0 to 1, and near 1 the sign of C_Q means little. Q is 2.85783 for ²H, −25.58 for ¹⁷O, 772 for ¹¹⁵In, 107 for ⁷¹Ga and 122 for ⁶⁷Zn, in mb (Pyykkö, Mol. Phys. 116, 1328, 2018), the last good to 8%. The cores are frozen, so their polarisation is left out. The atoms described are any H, any hydroxyl's O, the nearest metal to any H on metal and, where electrons are trapped, the nearby metal or pair of metals whose spheres gain most s electrons in r²SCAN. Beside an H, those must also match the metals that hold the electrons in our DFT code. If that leaves no O or no metal, the most changed one is added, which is that within 4 Å whose 1s level the defect moves most, up or down. In, Ga and Zn count as bonded to O within 2.65, 2.35 and 2.5 Å, and to H within 2.45, 2.2 and 2.25, and H to O within 1.3. Against PySCF's r²SCAN with all electrons in 11 small molecules, the gradients at In, Ga and Zn were on average 10 to 12% too small with the usual potentials, and 2 to 4% with semicore ones, which free the next s and p shells. With either they were about 4% too small at O, and 3% too large at H. In four cells of amorphous InGaZnO₄, semicore potentials raised In's by 10%, Ga's by 9% and Zn's by 4%. No value here is corrected for that. In five defects' cells with the usual potentials, a cutoff of 600 eV or four k-points moved an element's in r²SCAN by under 1% on average. No larger cell was tried, and no second code has repeated a film. Against seven measured couplings of Zn, Ga and O in crystalline oxides and hydroxides, r²SCAN's median miss was 20%, which misses our bar of 15%, LAK's 20% and HSE06's 18%. r²SCAN's were 20 to 26% too small at three Ga, 43% at the one Zn, and up to 17% too large at three O. With semicore potentials, which we tried afterwards, its median miss was 18%. We found none at In or H, or in a film."], "members": [{"r²SCAN": 0.037, "LAK": 0.038, "HSE06": 0.041}, {"r²SCAN": 0.072, "LAK": 0.074, "HSE06": 0.074}, {"note": "Its form leaves a lasting rearrangement of the film.", "r²SCAN": 0.04, "LAK": 0.042, "HSE06": 0.042}, {"note": "Its form leaves a lasting rearrangement of the film."}, {"note": "Its form leaves a lasting rearrangement of the film.", "r²SCAN": 0.069, "LAK": 0.071, "HSE06": 0.071}, {"note": "Its form leaves a lasting rearrangement of the film.", "r²SCAN": 0.041, "LAK": 0.042, "HSE06": 0.042}, {"r²SCAN": 0.073, "LAK": 0.075, "HSE06": 0.075}, {"r²SCAN": 0.042, "LAK": 0.043, "HSE06": 0.044}, {"note": "Its form leaves a lasting rearrangement of the film.", "r²SCAN": 0.051, "HSE06": 0.052}, {"note": "Its form leaves a lasting rearrangement of the film."}]}, {"quantity": "the size of ²H's C_Q at a hydroxyl's H at charge +2, in MHz", "methods_and_checks": ["Plane-wave PAW DFT in VASP 6.6.1, with the potentials In_d, Ga_d_GW, Zn, O and H, at 450 eV, in a periodic amorphous cell of about 72 metal atoms, made self-consistent at the one k-point (¼, ¼, ¼). Each run begins with a rough one in PBEsol, which in a charged cell gives a BRMIX warning, as it starts from neutral atoms. Every run is a single point at a structure that r²SCAN relaxed in our DFT code, in a cell that a learned potential had quenched. A defect's structure is a minimum from a search about one site. It needn't be the lowest there, nor its charge the stable one. The cell has one defect for about 100 O, and a uniform background cancels any charge. Its O are matched to the perfect film's by the least movement, which also names any vacant site, and a distance from the defect is from the nearest of that site and its H. r²SCAN and LAK are meta-GGAs, and HSE06 is a screened hybrid. A quadrupole coupling, as NMR sees it, is C_Q = eQV_zz/h, where V_zz is the largest principal value in size of the electric field gradient at the nucleus, with the atoms at rest and no spin. η is that tensor's asymmetry, from 0 to 1, and near 1 the sign of C_Q means little. Q is 2.85783 for ²H, −25.58 for ¹⁷O, 772 for ¹¹⁵In, 107 for ⁷¹Ga and 122 for ⁶⁷Zn, in mb (Pyykkö, Mol. Phys. 116, 1328, 2018), the last good to 8%. The cores are frozen, so their polarisation is left out. The atoms described are any H, any hydroxyl's O, the nearest metal to any H on metal and, where electrons are trapped, the nearby metal or pair of metals whose spheres gain most s electrons in r²SCAN. Beside an H, those must also match the metals that hold the electrons in our DFT code. If that leaves no O or no metal, the most changed one is added, which is that within 4 Å whose 1s level the defect moves most, up or down. In, Ga and Zn count as bonded to O within 2.65, 2.35 and 2.5 Å, and to H within 2.45, 2.2 and 2.25, and H to O within 1.3. Against PySCF's r²SCAN with all electrons in 11 small molecules, the gradients at In, Ga and Zn were on average 10 to 12% too small with the usual potentials, and 2 to 4% with semicore ones, which free the next s and p shells. With either they were about 4% too small at O, and 3% too large at H. In four cells of amorphous InGaZnO₄, semicore potentials raised In's by 10%, Ga's by 9% and Zn's by 4%. No value here is corrected for that. In five defects' cells with the usual potentials, a cutoff of 600 eV or four k-points moved an element's in r²SCAN by under 1% on average. No larger cell was tried, and no second code has repeated a film. Against seven measured couplings of Zn, Ga and O in crystalline oxides and hydroxides, r²SCAN's median miss was 20%, which misses our bar of 15%, LAK's 20% and HSE06's 18%. r²SCAN's were 20 to 26% too small at three Ga, 43% at the one Zn, and up to 17% too large at three O. With semicore potentials, which we tried afterwards, its median miss was 18%. We found none at In or H, or in a film."], "members": [{"note": "Its form leaves a lasting rearrangement of the film.", "r²SCAN": 0.113, "LAK": 0.106, "HSE06": 0.112}, {"r²SCAN": 0.18, "LAK": 0.177, "HSE06": 0.18}, {"r²SCAN": 0.158, "LAK": 0.154, "HSE06": 0.158}, {"r²SCAN": 0.17, "LAK": 0.167, "HSE06": 0.17}, {"r²SCAN": 0.283, "LAK": 0.283, "HSE06": 0.285}, {"r²SCAN": 0.277, "LAK": 0.277, "HSE06": 0.279}, {"r²SCAN": 0.221, "LAK": 0.22, "HSE06": 0.222}], "agreement": {"margin": 0.002, "all methods": {"on_each_member's_sign": {"agree": 7, "disagree": 0}, "on_each_pair's_order": {"agree": 21, "disagree": 0}}, "LAK against r²SCAN": {"on_each_member's_sign": {"agree": 7, "disagree": 0}, "on_each_pair's_order": {"agree": 21, "disagree": 0}, "mean_difference": -0.00257, "mean_absolute_difference_as_percent_of_the_mean_size": 1.3, "mean_absolute_difference_in_changes_between_members_as_percent_of_their_mean_size": 3.9}, "HSE06 against r²SCAN": {"on_each_member's_sign": {"agree": 7, "disagree": 0}, "on_each_pair's_order": {"agree": 21, "disagree": 0}, "mean_difference": 0.000571, "mean_absolute_difference_as_percent_of_the_mean_size": 0.4, "mean_absolute_difference_in_changes_between_members_as_percent_of_their_mean_size": 1.8}}}, {"quantity": "the size of ¹⁷O's C_Q at the most changed O within 4 Å at charge 0, in MHz", "methods_and_checks": ["Plane-wave PAW DFT in VASP 6.6.1, with the potentials In_d, Ga_d_GW, Zn, O and H, at 450 eV, in a periodic amorphous cell of about 72 metal atoms, made self-consistent at the one k-point (¼, ¼, ¼). Each run begins with a rough one in PBEsol, which in a charged cell gives a BRMIX warning, as it starts from neutral atoms. Every run is a single point at a structure that r²SCAN relaxed in our DFT code, in a cell that a learned potential had quenched. A defect's structure is a minimum from a search about one site. It needn't be the lowest there, nor its charge the stable one. The cell has one defect for about 100 O, and a uniform background cancels any charge. Its O are matched to the perfect film's by the least movement, which also names any vacant site, and a distance from the defect is from the nearest of that site and its H. r²SCAN and LAK are meta-GGAs, and HSE06 is a screened hybrid. A quadrupole coupling, as NMR sees it, is C_Q = eQV_zz/h, where V_zz is the largest principal value in size of the electric field gradient at the nucleus, with the atoms at rest and no spin. η is that tensor's asymmetry, from 0 to 1, and near 1 the sign of C_Q means little. Q is 2.85783 for ²H, −25.58 for ¹⁷O, 772 for ¹¹⁵In, 107 for ⁷¹Ga and 122 for ⁶⁷Zn, in mb (Pyykkö, Mol. Phys. 116, 1328, 2018), the last good to 8%. The cores are frozen, so their polarisation is left out. The atoms described are any H, any hydroxyl's O, the nearest metal to any H on metal and, where electrons are trapped, the nearby metal or pair of metals whose spheres gain most s electrons in r²SCAN. Beside an H, those must also match the metals that hold the electrons in our DFT code. If that leaves no O or no metal, the most changed one is added, which is that within 4 Å whose 1s level the defect moves most, up or down. In, Ga and Zn count as bonded to O within 2.65, 2.35 and 2.5 Å, and to H within 2.45, 2.2 and 2.25, and H to O within 1.3. Against PySCF's r²SCAN with all electrons in 11 small molecules, the gradients at In, Ga and Zn were on average 10 to 12% too small with the usual potentials, and 2 to 4% with semicore ones, which free the next s and p shells. With either they were about 4% too small at O, and 3% too large at H. In four cells of amorphous InGaZnO₄, semicore potentials raised In's by 10%, Ga's by 9% and Zn's by 4%. No value here is corrected for that. In five defects' cells with the usual potentials, a cutoff of 600 eV or four k-points moved an element's in r²SCAN by under 1% on average. No larger cell was tried, and no second code has repeated a film. Against seven measured couplings of Zn, Ga and O in crystalline oxides and hydroxides, r²SCAN's median miss was 20%, which misses our bar of 15%, LAK's 20% and HSE06's 18%. r²SCAN's were 20 to 26% too small at three Ga, 43% at the one Zn, and up to 17% too large at three O. With semicore potentials, which we tried afterwards, its median miss was 18%. We found none at In or H, or in a film."], "members": [{"member": "cell 1, site 137, O 117 (In2Zn2)", "r²SCAN": 3.11, "LAK": 2.98, "HSE06": 3.27}, {"member": "cell 2, site 145, O 85 (In3Zn)", "note": "Its form leaves a lasting rearrangement of the film.", "r²SCAN": 2.28, "LAK": 2.12, "HSE06": 2.47}, {"member": "cell 3, site 73, O 99 (In3Zn)"}, {"member": "cell 4, site 151, O 108 (In2GaZn)", "note": "Its form leaves a lasting rearrangement of the film.", "r²SCAN": 2.19, "LAK": 2.05, "HSE06": 2.26}, {"member": "cell 5, site 76, O 79 (InZn3)", "r²SCAN": 2.1, "LAK": 2.0, "HSE06": 2.08}, {"member": "cell 6, site 130, O 159 (In2Zn2)", "note": "Its form leaves a lasting rearrangement of the film.", "r²SCAN": 2.69, "LAK": 2.56, "HSE06": 2.83}]}, {"quantity": "the size of ¹⁷O's C_Q at a hydroxyl's O at charge +2, in MHz", "methods_and_checks": ["Plane-wave PAW DFT in VASP 6.6.1, with the potentials In_d, Ga_d_GW, Zn, O and H, at 450 eV, in a periodic amorphous cell of about 72 metal atoms, made self-consistent at the one k-point (¼, ¼, ¼). Each run begins with a rough one in PBEsol, which in a charged cell gives a BRMIX warning, as it starts from neutral atoms. Every run is a single point at a structure that r²SCAN relaxed in our DFT code, in a cell that a learned potential had quenched. A defect's structure is a minimum from a search about one site. It needn't be the lowest there, nor its charge the stable one. The cell has one defect for about 100 O, and a uniform background cancels any charge. Its O are matched to the perfect film's by the least movement, which also names any vacant site, and a distance from the defect is from the nearest of that site and its H. r²SCAN and LAK are meta-GGAs, and HSE06 is a screened hybrid. A quadrupole coupling, as NMR sees it, is C_Q = eQV_zz/h, where V_zz is the largest principal value in size of the electric field gradient at the nucleus, with the atoms at rest and no spin. η is that tensor's asymmetry, from 0 to 1, and near 1 the sign of C_Q means little. Q is 2.85783 for ²H, −25.58 for ¹⁷O, 772 for ¹¹⁵In, 107 for ⁷¹Ga and 122 for ⁶⁷Zn, in mb (Pyykkö, Mol. Phys. 116, 1328, 2018), the last good to 8%. The cores are frozen, so their polarisation is left out. The atoms described are any H, any hydroxyl's O, the nearest metal to any H on metal and, where electrons are trapped, the nearby metal or pair of metals whose spheres gain most s electrons in r²SCAN. Beside an H, those must also match the metals that hold the electrons in our DFT code. If that leaves no O or no metal, the most changed one is added, which is that within 4 Å whose 1s level the defect moves most, up or down. In, Ga and Zn count as bonded to O within 2.65, 2.35 and 2.5 Å, and to H within 2.45, 2.2 and 2.25, and H to O within 1.3. Against PySCF's r²SCAN with all electrons in 11 small molecules, the gradients at In, Ga and Zn were on average 10 to 12% too small with the usual potentials, and 2 to 4% with semicore ones, which free the next s and p shells. With either they were about 4% too small at O, and 3% too large at H. In four cells of amorphous InGaZnO₄, semicore potentials raised In's by 10%, Ga's by 9% and Zn's by 4%. No value here is corrected for that. In five defects' cells with the usual potentials, a cutoff of 600 eV or four k-points moved an element's in r²SCAN by under 1% on average. No larger cell was tried, and no second code has repeated a film. Against seven measured couplings of Zn, Ga and O in crystalline oxides and hydroxides, r²SCAN's median miss was 20%, which misses our bar of 15%, LAK's 20% and HSE06's 18%. r²SCAN's were 20 to 26% too small at three Ga, 43% at the one Zn, and up to 17% too large at three O. With semicore potentials, which we tried afterwards, its median miss was 18%. We found none at In or H, or in a film."], "members": [{"member": "cell 1, site 137, O 145 (InZn2)", "note": "Its form leaves a lasting rearrangement of the film.", "r²SCAN": 2.7, "LAK": 3.04, "HSE06": 2.72}, {"member": "cell 2, site 145, O 107 (In3)", "r²SCAN": 3.79, "LAK": 4.12, "HSE06": 3.77}, {"member": "cell 3, site 73, O 126 (In2Zn)", "r²SCAN": 3.77, "LAK": 4.12, "HSE06": 3.72}, {"member": "cell 4, site 151, O 134 (InZn2)", "r²SCAN": 3.37, "LAK": 3.71, "HSE06": 3.38}, {"member": "cell 5, site 76, O 137 (InZn2)", "r²SCAN": 6.27, "LAK": 6.65, "HSE06": 6.26}, {"member": "cell 6, site 130, O 118 (In2Zn)", "r²SCAN": 6.11, "LAK": 6.46, "HSE06": 6.09}, {"member": "cell 7, site 121, O 119 (In2)", "r²SCAN": 5.03, "LAK": 4.99, "HSE06": 5.16}], "agreement": {"margin": 0.02, "all methods": {"on_each_member's_sign": {"agree": 7, "disagree": 0}, "on_each_pair's_order": {"agree": 20, "disagree": 0, "too_close_to_tell": 1}}, "LAK against r²SCAN": {"on_each_member's_sign": {"agree": 7, "disagree": 0}, "on_each_pair's_order": {"agree": 20, "disagree": 0, "too_close_to_tell": 1}, "mean_difference": 0.293, "mean_absolute_difference_as_percent_of_the_mean_size": 6.9, "mean_absolute_difference_in_changes_between_members_as_percent_of_their_mean_size": 7.5}, "HSE06 against r²SCAN": {"on_each_member's_sign": {"agree": 7, "disagree": 0}, "on_each_pair's_order": {"agree": 20, "disagree": 0, "too_close_to_tell": 1}, "mean_difference": 0.00857, "mean_absolute_difference_as_percent_of_the_mean_size": 0.8, "mean_absolute_difference_in_changes_between_members_as_percent_of_their_mean_size": 3.7}}}, {"quantity": "the size of ⁶⁷Zn's C_Q at the nearest metal to an H on metal at charge 0, in MHz", "methods_and_checks": ["Plane-wave PAW DFT in VASP 6.6.1, with the potentials In_d, Ga_d_GW, Zn, O and H, at 450 eV, in a periodic amorphous cell of about 72 metal atoms, made self-consistent at the one k-point (¼, ¼, ¼). Each run begins with a rough one in PBEsol, which in a charged cell gives a BRMIX warning, as it starts from neutral atoms. Every run is a single point at a structure that r²SCAN relaxed in our DFT code, in a cell that a learned potential had quenched. A defect's structure is a minimum from a search about one site. It needn't be the lowest there, nor its charge the stable one. The cell has one defect for about 100 O, and a uniform background cancels any charge. Its O are matched to the perfect film's by the least movement, which also names any vacant site, and a distance from the defect is from the nearest of that site and its H. r²SCAN and LAK are meta-GGAs, and HSE06 is a screened hybrid. A quadrupole coupling, as NMR sees it, is C_Q = eQV_zz/h, where V_zz is the largest principal value in size of the electric field gradient at the nucleus, with the atoms at rest and no spin. η is that tensor's asymmetry, from 0 to 1, and near 1 the sign of C_Q means little. Q is 2.85783 for ²H, −25.58 for ¹⁷O, 772 for ¹¹⁵In, 107 for ⁷¹Ga and 122 for ⁶⁷Zn, in mb (Pyykkö, Mol. Phys. 116, 1328, 2018), the last good to 8%. The cores are frozen, so their polarisation is left out. The atoms described are any H, any hydroxyl's O, the nearest metal to any H on metal and, where electrons are trapped, the nearby metal or pair of metals whose spheres gain most s electrons in r²SCAN. Beside an H, those must also match the metals that hold the electrons in our DFT code. If that leaves no O or no metal, the most changed one is added, which is that within 4 Å whose 1s level the defect moves most, up or down. In, Ga and Zn count as bonded to O within 2.65, 2.35 and 2.5 Å, and to H within 2.45, 2.2 and 2.25, and H to O within 1.3. Against PySCF's r²SCAN with all electrons in 11 small molecules, the gradients at In, Ga and Zn were on average 10 to 12% too small with the usual potentials, and 2 to 4% with semicore ones, which free the next s and p shells. With either they were about 4% too small at O, and 3% too large at H. In four cells of amorphous InGaZnO₄, semicore potentials raised In's by 10%, Ga's by 9% and Zn's by 4%. No value here is corrected for that. In five defects' cells with the usual potentials, a cutoff of 600 eV or four k-points moved an element's in r²SCAN by under 1% on average. No larger cell was tried, and no second code has repeated a film. Against seven measured couplings of Zn, Ga and O in crystalline oxides and hydroxides, r²SCAN's median miss was 20%, which misses our bar of 15%, LAK's 20% and HSE06's 18%. r²SCAN's were 20 to 26% too small at three Ga, 43% at the one Zn, and up to 17% too large at three O. With semicore potentials, which we tried afterwards, its median miss was 18%. We found none at In or H, or in a film."], "members": [{"member": "cell 1, site 137, Zn 67 (4 O and 1 H)", "r²SCAN": 23.0, "LAK": 23.8, "HSE06": 23.8}, {"member": "cell 1, site 137, Zn 70 (4 O and 1 H)", "r²SCAN": 19.0, "LAK": 19.2, "HSE06": 19.5}, {"member": "cell 4, site 151, Zn 50 (4 O and 1 H)", "note": "Its form leaves a lasting rearrangement of the film.", "r²SCAN": 5.2, "LAK": 5.5, "HSE06": 5.6}, {"member": "cell 5, site 76, Zn 65 (3 O and 1 H)", "r²SCAN": 13.0, "LAK": 13.2, "HSE06": 13.4}, {"member": "cell 5, site 76, Zn 67 (3 O and 1 H)", "r²SCAN": 33.1, "LAK": 33.9, "HSE06": 33.7}, {"member": "cell 6, site 130, Zn 68 (3 O and 1 H)", "note": "Its form leaves a lasting rearrangement of the film.", "r²SCAN": 15.5, "LAK": 15.8, "HSE06": 16.1}], "agreement": {"margin": 0.2, "all methods": {"on_each_member's_sign": {"agree": 6, "disagree": 0}, "on_each_pair's_order": {"disagree": 0}}, "LAK against r²SCAN": {"on_each_member's_sign": {"agree": 6, "disagree": 0}, "on_each_pair's_order": {"disagree": 0}, "mean_difference": 0.433, "mean_absolute_difference_as_percent_of_the_mean_size": 2.4, "mean_absolute_difference_in_changes_between_members_as_percent_of_their_mean_size": 2.8}, "HSE06 against r²SCAN": {"on_each_member's_sign": {"agree": 6, "disagree": 0}, "on_each_pair's_order": {"disagree": 0}, "mean_difference": 0.55, "mean_absolute_difference_as_percent_of_the_mean_size": 3.0, "mean_absolute_difference_in_changes_between_members_as_percent_of_their_mean_size": 1.6}}}, {"quantity": "the size of ⁶⁷Zn's C_Q at the nearest metal to an H on metal at charge +2, in MHz", "methods_and_checks": ["Plane-wave PAW DFT in VASP 6.6.1, with the potentials In_d, Ga_d_GW, Zn, O and H, at 450 eV, in a periodic amorphous cell of about 72 metal atoms, made self-consistent at the one k-point (¼, ¼, ¼). Each run begins with a rough one in PBEsol, which in a charged cell gives a BRMIX warning, as it starts from neutral atoms. Every run is a single point at a structure that r²SCAN relaxed in our DFT code, in a cell that a learned potential had quenched. A defect's structure is a minimum from a search about one site. It needn't be the lowest there, nor its charge the stable one. The cell has one defect for about 100 O, and a uniform background cancels any charge. Its O are matched to the perfect film's by the least movement, which also names any vacant site, and a distance from the defect is from the nearest of that site and its H. r²SCAN and LAK are meta-GGAs, and HSE06 is a screened hybrid. A quadrupole coupling, as NMR sees it, is C_Q = eQV_zz/h, where V_zz is the largest principal value in size of the electric field gradient at the nucleus, with the atoms at rest and no spin. η is that tensor's asymmetry, from 0 to 1, and near 1 the sign of C_Q means little. Q is 2.85783 for ²H, −25.58 for ¹⁷O, 772 for ¹¹⁵In, 107 for ⁷¹Ga and 122 for ⁶⁷Zn, in mb (Pyykkö, Mol. Phys. 116, 1328, 2018), the last good to 8%. The cores are frozen, so their polarisation is left out. The atoms described are any H, any hydroxyl's O, the nearest metal to any H on metal and, where electrons are trapped, the nearby metal or pair of metals whose spheres gain most s electrons in r²SCAN. Beside an H, those must also match the metals that hold the electrons in our DFT code. If that leaves no O or no metal, the most changed one is added, which is that within 4 Å whose 1s level the defect moves most, up or down. In, Ga and Zn count as bonded to O within 2.65, 2.35 and 2.5 Å, and to H within 2.45, 2.2 and 2.25, and H to O within 1.3. Against PySCF's r²SCAN with all electrons in 11 small molecules, the gradients at In, Ga and Zn were on average 10 to 12% too small with the usual potentials, and 2 to 4% with semicore ones, which free the next s and p shells. With either they were about 4% too small at O, and 3% too large at H. In four cells of amorphous InGaZnO₄, semicore potentials raised In's by 10%, Ga's by 9% and Zn's by 4%. No value here is corrected for that. In five defects' cells with the usual potentials, a cutoff of 600 eV or four k-points moved an element's in r²SCAN by under 1% on average. No larger cell was tried, and no second code has repeated a film. Against seven measured couplings of Zn, Ga and O in crystalline oxides and hydroxides, r²SCAN's median miss was 20%, which misses our bar of 15%, LAK's 20% and HSE06's 18%. r²SCAN's were 20 to 26% too small at three Ga, 43% at the one Zn, and up to 17% too large at three O. With semicore potentials, which we tried afterwards, its median miss was 18%. We found none at In or H, or in a film."], "members": [{"member": "cell 1, site 137, Zn 70 (4 O and 1 H)", "note": "Its form leaves a lasting rearrangement of the film.", "r²SCAN": 21.2, "LAK": 21.5, "HSE06": 21.7}, {"member": "cell 5, site 76, Zn 65 (3 O and 1 H)", "r²SCAN": 12.7, "LAK": 12.8, "HSE06": 13.1}, {"member": "cell 6, site 130, Zn 68 (3 O and 1 H)", "r²SCAN": 11.8, "LAK": 11.9, "HSE06": 12.1}], "agreement": {"margin": 0.2, "all methods": {"on_each_member's_sign": {"agree": 3, "disagree": 0}, "on_each_pair's_order": {"agree": 3, "disagree": 0}}, "LAK against r²SCAN": {"on_each_member's_sign": {"agree": 3, "disagree": 0}, "on_each_pair's_order": {"agree": 3, "disagree": 0}, "mean_difference": 0.167, "mean_absolute_difference_as_percent_of_the_mean_size": 1.1, "mean_absolute_difference_in_changes_between_members_as_percent_of_their_mean_size": 2.1}, "HSE06 against r²SCAN": {"on_each_member's_sign": {"agree": 3, "disagree": 0}, "on_each_pair's_order": {"agree": 3, "disagree": 0}, "mean_difference": 0.4, "mean_absolute_difference_as_percent_of_the_mean_size": 2.6, "mean_absolute_difference_in_changes_between_members_as_percent_of_their_mean_size": 2.1}}}, {"quantity": "the size of ¹¹⁵In's C_Q at the nearest metal to an H on metal at charge 0, in MHz", "methods_and_checks": ["Plane-wave PAW DFT in VASP 6.6.1, with the potentials In_d, Ga_d_GW, Zn, O and H, at 450 eV, in a periodic amorphous cell of about 72 metal atoms, made self-consistent at the one k-point (¼, ¼, ¼). Each run begins with a rough one in PBEsol, which in a charged cell gives a BRMIX warning, as it starts from neutral atoms. Every run is a single point at a structure that r²SCAN relaxed in our DFT code, in a cell that a learned potential had quenched. A defect's structure is a minimum from a search about one site. It needn't be the lowest there, nor its charge the stable one. The cell has one defect for about 100 O, and a uniform background cancels any charge. Its O are matched to the perfect film's by the least movement, which also names any vacant site, and a distance from the defect is from the nearest of that site and its H. r²SCAN and LAK are meta-GGAs, and HSE06 is a screened hybrid. A quadrupole coupling, as NMR sees it, is C_Q = eQV_zz/h, where V_zz is the largest principal value in size of the electric field gradient at the nucleus, with the atoms at rest and no spin. η is that tensor's asymmetry, from 0 to 1, and near 1 the sign of C_Q means little. Q is 2.85783 for ²H, −25.58 for ¹⁷O, 772 for ¹¹⁵In, 107 for ⁷¹Ga and 122 for ⁶⁷Zn, in mb (Pyykkö, Mol. Phys. 116, 1328, 2018), the last good to 8%. The cores are frozen, so their polarisation is left out. The atoms described are any H, any hydroxyl's O, the nearest metal to any H on metal and, where electrons are trapped, the nearby metal or pair of metals whose spheres gain most s electrons in r²SCAN. Beside an H, those must also match the metals that hold the electrons in our DFT code. If that leaves no O or no metal, the most changed one is added, which is that within 4 Å whose 1s level the defect moves most, up or down. In, Ga and Zn count as bonded to O within 2.65, 2.35 and 2.5 Å, and to H within 2.45, 2.2 and 2.25, and H to O within 1.3. Against PySCF's r²SCAN with all electrons in 11 small molecules, the gradients at In, Ga and Zn were on average 10 to 12% too small with the usual potentials, and 2 to 4% with semicore ones, which free the next s and p shells. With either they were about 4% too small at O, and 3% too large at H. In four cells of amorphous InGaZnO₄, semicore potentials raised In's by 10%, Ga's by 9% and Zn's by 4%. No value here is corrected for that. In five defects' cells with the usual potentials, a cutoff of 600 eV or four k-points moved an element's in r²SCAN by under 1% on average. No larger cell was tried, and no second code has repeated a film. Against seven measured couplings of Zn, Ga and O in crystalline oxides and hydroxides, r²SCAN's median miss was 20%, which misses our bar of 15%, LAK's 20% and HSE06's 18%. r²SCAN's were 20 to 26% too small at three Ga, 43% at the one Zn, and up to 17% too large at three O. With semicore potentials, which we tried afterwards, its median miss was 18%. We found none at In or H, or in a film."], "members": [{"member": "cell 2, site 145, In 3 (5 O and 1 H)", "note": "Its form leaves a lasting rearrangement of the film.", "r²SCAN": 176.0, "LAK": 174.0, "HSE06": 188.0}, {"member": "cell 2, site 145, In 8 (5 O and 1 H)", "note": "Its form leaves a lasting rearrangement of the film.", "r²SCAN": 145.0, "LAK": 143.0, "HSE06": 156.0}, {"member": "cell 3, site 73, In 22 (4 O and 1 H)"}, {"member": "cell 6, site 130, In 15 (4 O and 1 H)", "note": "Its form leaves a lasting rearrangement of the film.", "r²SCAN": 339.0, "LAK": 334.0, "HSE06": 351.0}]}, {"quantity": "the size of ⁷¹Ga's C_Q at the nearest metal to an H on metal at charge 0, in MHz", "methods_and_checks": ["Plane-wave PAW DFT in VASP 6.6.1, with the potentials In_d, Ga_d_GW, Zn, O and H, at 450 eV, in a periodic amorphous cell of about 72 metal atoms, made self-consistent at the one k-point (¼, ¼, ¼). Each run begins with a rough one in PBEsol, which in a charged cell gives a BRMIX warning, as it starts from neutral atoms. Every run is a single point at a structure that r²SCAN relaxed in our DFT code, in a cell that a learned potential had quenched. A defect's structure is a minimum from a search about one site. It needn't be the lowest there, nor its charge the stable one. The cell has one defect for about 100 O, and a uniform background cancels any charge. Its O are matched to the perfect film's by the least movement, which also names any vacant site, and a distance from the defect is from the nearest of that site and its H. r²SCAN and LAK are meta-GGAs, and HSE06 is a screened hybrid. A quadrupole coupling, as NMR sees it, is C_Q = eQV_zz/h, where V_zz is the largest principal value in size of the electric field gradient at the nucleus, with the atoms at rest and no spin. η is that tensor's asymmetry, from 0 to 1, and near 1 the sign of C_Q means little. Q is 2.85783 for ²H, −25.58 for ¹⁷O, 772 for ¹¹⁵In, 107 for ⁷¹Ga and 122 for ⁶⁷Zn, in mb (Pyykkö, Mol. Phys. 116, 1328, 2018), the last good to 8%. The cores are frozen, so their polarisation is left out. The atoms described are any H, any hydroxyl's O, the nearest metal to any H on metal and, where electrons are trapped, the nearby metal or pair of metals whose spheres gain most s electrons in r²SCAN. Beside an H, those must also match the metals that hold the electrons in our DFT code. If that leaves no O or no metal, the most changed one is added, which is that within 4 Å whose 1s level the defect moves most, up or down. In, Ga and Zn count as bonded to O within 2.65, 2.35 and 2.5 Å, and to H within 2.45, 2.2 and 2.25, and H to O within 1.3. Against PySCF's r²SCAN with all electrons in 11 small molecules, the gradients at In, Ga and Zn were on average 10 to 12% too small with the usual potentials, and 2 to 4% with semicore ones, which free the next s and p shells. With either they were about 4% too small at O, and 3% too large at H. In four cells of amorphous InGaZnO₄, semicore potentials raised In's by 10%, Ga's by 9% and Zn's by 4%. No value here is corrected for that. In five defects' cells with the usual potentials, a cutoff of 600 eV or four k-points moved an element's in r²SCAN by under 1% on average. No larger cell was tried, and no second code has repeated a film. Against seven measured couplings of Zn, Ga and O in crystalline oxides and hydroxides, r²SCAN's median miss was 20%, which misses our bar of 15%, LAK's 20% and HSE06's 18%. r²SCAN's were 20 to 26% too small at three Ga, 43% at the one Zn, and up to 17% too large at three O. With semicore potentials, which we tried afterwards, its median miss was 18%. We found none at In or H, or in a film."], "members": [{"member": "cell 3, site 73, Ga 33 (3 O and 1 H)"}, {"member": "cell 4, site 151, Ga 30 (3 O and 1 H)", "note": "Its form leaves a lasting rearrangement of the film.", "r²SCAN": 13.9, "LAK": 13.8, "HSE06": 14.8}]}, {"quantity": "the size of ⁷¹Ga's C_Q at the nearest metal to an H on metal at charge +2, in MHz", "methods_and_checks": ["Plane-wave PAW DFT in VASP 6.6.1, with the potentials In_d, Ga_d_GW, Zn, O and H, at 450 eV, in a periodic amorphous cell of about 72 metal atoms, made self-consistent at the one k-point (¼, ¼, ¼). Each run begins with a rough one in PBEsol, which in a charged cell gives a BRMIX warning, as it starts from neutral atoms. Every run is a single point at a structure that r²SCAN relaxed in our DFT code, in a cell that a learned potential had quenched. A defect's structure is a minimum from a search about one site. It needn't be the lowest there, nor its charge the stable one. The cell has one defect for about 100 O, and a uniform background cancels any charge. Its O are matched to the perfect film's by the least movement, which also names any vacant site, and a distance from the defect is from the nearest of that site and its H. r²SCAN and LAK are meta-GGAs, and HSE06 is a screened hybrid. A quadrupole coupling, as NMR sees it, is C_Q = eQV_zz/h, where V_zz is the largest principal value in size of the electric field gradient at the nucleus, with the atoms at rest and no spin. η is that tensor's asymmetry, from 0 to 1, and near 1 the sign of C_Q means little. Q is 2.85783 for ²H, −25.58 for ¹⁷O, 772 for ¹¹⁵In, 107 for ⁷¹Ga and 122 for ⁶⁷Zn, in mb (Pyykkö, Mol. Phys. 116, 1328, 2018), the last good to 8%. The cores are frozen, so their polarisation is left out. The atoms described are any H, any hydroxyl's O, the nearest metal to any H on metal and, where electrons are trapped, the nearby metal or pair of metals whose spheres gain most s electrons in r²SCAN. Beside an H, those must also match the metals that hold the electrons in our DFT code. If that leaves no O or no metal, the most changed one is added, which is that within 4 Å whose 1s level the defect moves most, up or down. In, Ga and Zn count as bonded to O within 2.65, 2.35 and 2.5 Å, and to H within 2.45, 2.2 and 2.25, and H to O within 1.3. Against PySCF's r²SCAN with all electrons in 11 small molecules, the gradients at In, Ga and Zn were on average 10 to 12% too small with the usual potentials, and 2 to 4% with semicore ones, which free the next s and p shells. With either they were about 4% too small at O, and 3% too large at H. In four cells of amorphous InGaZnO₄, semicore potentials raised In's by 10%, Ga's by 9% and Zn's by 4%. No value here is corrected for that. In five defects' cells with the usual potentials, a cutoff of 600 eV or four k-points moved an element's in r²SCAN by under 1% on average. No larger cell was tried, and no second code has repeated a film. Against seven measured couplings of Zn, Ga and O in crystalline oxides and hydroxides, r²SCAN's median miss was 20%, which misses our bar of 15%, LAK's 20% and HSE06's 18%. r²SCAN's were 20 to 26% too small at three Ga, 43% at the one Zn, and up to 17% too large at three O. With semicore potentials, which we tried afterwards, its median miss was 18%. We found none at In or H, or in a film."], "members": [{"member": "cell 3, site 73, Ga 33 (3 O and 1 H)", "r²SCAN": 15.3, "LAK": 15.2, "HSE06": 15.8}, {"member": "cell 4, site 151, Ga 30 (3 O and 1 H)", "r²SCAN": 16.6, "LAK": 16.5, "HSE06": 17.7}, {"member": "cell 7, site 121, Ga 32 (4 O and 1 H)", "r²SCAN": 26.1, "LAK": 26.6, "HSE06": 26.7}], "agreement": {"margin": 0.2, "all methods": {"on_each_member's_sign": {"agree": 3, "disagree": 0}, "on_each_pair's_order": {"agree": 3, "disagree": 0}}, "LAK against r²SCAN": {"on_each_member's_sign": {"agree": 3, "disagree": 0}, "on_each_pair's_order": {"agree": 3, "disagree": 0}, "mean_difference": 0.1, "mean_absolute_difference_as_percent_of_the_mean_size": 1.2, "mean_absolute_difference_in_changes_between_members_as_percent_of_their_mean_size": 5.6}, "HSE06 against r²SCAN": {"on_each_member's_sign": {"agree": 3, "disagree": 0}, "on_each_pair's_order": {"agree": 3, "disagree": 0}, "mean_difference": 0.733, "mean_absolute_difference_as_percent_of_the_mean_size": 3.8, "mean_absolute_difference_in_changes_between_members_as_percent_of_their_mean_size": 5.6}}}]}